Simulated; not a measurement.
{"formula": "PdCrSbO6", "space_group": "P4_2nm", "property": "band gap and magnetic moments under pressure", "method": {"name": "r²SCAN+U (U = 1 eV on Cr), from cells of slightly less and more volume with the shape and atoms relaxed, at 0 K", "program": "dft", "known_error": "In our tests of r²SCAN on nine mostly stiff crystals without moments, the gap's dE/d ln V was on average 1.0 eV from the measured one and its dE/dP 7 meV per GPa, though a soft crystal's error per GPa can be many times that, and those tests say nothing of a magnet's slopes."}, "notes": ["The slopes leave out spin–orbit coupling, which can change them.", "The remaining notes are on the crystal's structure and ground state.", "In our tests on oxides, the gap in r²SCAN with a U missed measured ones by 0.5 eV on average, and was about as often too wide as too narrow.", "r²SCAN+U can choose the wrong magnetic order, or give one to a crystal that really has none."], "values": {"gap_slope_with_pressure_meV_per_GPa": 10.9, "gap_slope_with_log_volume_eV": -2.41, "least_direct_gap_slope_with_log_volume_eV": -2.41, "log_moment_slope_with_log_volume": 0.17, "hydrostatic_bulk_modulus_GPa": 222}, "structure": {"cell": {"a": 4.572, "c": 9.241}, "sites": [["Pd", "2a", 0, 0, 0], ["Cr", "2a", 0, 0, 0.333], ["Sb", "2a", 0, 0, 0.6658], ["O", "4c", 0.1925, 0.1925, 0.1689], ["O", "4c", 0.1924, 0.1924, 0.4993], ["O", "4c", 0.1946, 0.1946, 0.8315]], "relaxed_in": "r²SCAN+U (U = 1 eV on Cr)", "starting_structure": "a calculated one from the Alexandria database"}, "ground_state": {"method": "r²SCAN+U", "program": "dft", "energy_above_hull_meV_per_atom": 7, "band_gap_eV": 0.8, "band_gap_with_spin_orbit_eV": 0.81, "magnetic_order": "antiferromagnetic"}, "notes_on_the_results": {"notes": ["With 2% less and more volume (steps of 0.02 in ln V), and the shape and atoms relaxed, in the same magnetic order, the pressure changes by +4.66 and −4.22 GPa, which is a bulk modulus of 222 GPa. Each 1% of volume changes a by 0.40% and c by 0.21%.", "The r²SCAN+U gap changes by +48 meV when squeezed and by −49 meV when stretched, so dE/d ln V is −2.41 eV and dE/dP is 10.9 meV per GPa.", "The least direct gap changes by +48 meV when squeezed and by −48 meV when stretched, so its dE/d ln V is −2.41 eV and its dE/dP is 10.8 meV per GPa.", "The integral of the spin density's size, which is 0.35 μB per atom, changes by −0.32% when squeezed and by +0.34% when stretched, so d ln m/d ln V is 0.17."]}, "run_times": {"this_property": ["r²SCAN+U relaxation in a fixed cell, 5 runs (36 atoms, 100 k-points, spin-polarised): from 42 s (2 steps) to 66 s (5 steps) on 16 vCPUs (AMD EPYC), summing to 4.5 min.", "r²SCAN+U single point with band energies, 3 runs (36 atoms, 100 k-points, bands at 33 k-points, spin-polarised): 52 to 79 s each on 16 vCPUs (AMD EPYC), summing to 3.1 min.", "Together these used 2.0 vCPU-hours."]}}